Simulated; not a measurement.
{"formula": "Bi4V2O11", "space_group": "P1", "property": "refractive index and optical absorption", "method": {"name": "r²SCAN+rVV10 by independent particles, moved to HSE06's gap, without excitons, local fields, phonons or spin–orbit coupling", "program": "dft", "known_error": "In our tests on 54 crystals with direct gaps over 1.2 eV, it missed the refractive index measured below the gap by 3% on average, while Abbe numbers were about a quarter too high, and absorption near the edge was often only half the measured."}, "notes": ["If p, d or f levels of Bi form a band edge, spin–orbit coupling mixes them, which can brighten a weak or forbidden transition, though not one that parity forbids, and can shrink the spread between polarisations.", "The onsets share the error of HSE06's gap. In our tests on 35 oxides of early transition metals to which it gave over 4 eV, HSE06's gap was always wider than the measured one, mostly an edge of absorption, by 1.0 eV on average.", "The remaining notes are on the crystal's structure and ground state.", "Without spin–orbit coupling, a wide gap in r²SCAN+rVV10 of an oxide of Bi is typically within about 10% of the measured edge of absorption.", "With spin–orbit coupling a gap in r²SCAN+rVV10 is usually too narrow, so it needn't be nearer the real one than the gap without."], "caution": "Some of these results are doubtful; see the notes after them.", "values": {"refractive_index_at_long_wavelengths": 2.14, "electronic_permittivity": 4.56, "refractive_index_at_589_nm": 2.21, "refractive_index_at_589_nm_by_polarisation": {"at 22° from c": 2.17, "nearly perpendicular to the ac plane": 2.19, "at 36° from a": 2.27}, "birefringence_at_long_wavelengths": 0.083, "birefringence_at_589_nm": 0.094, "abbe_number": 20, "onset_of_direct_absorption_at_1_per_μm_eV": 4.05, "onset_above_band_gap_eV": 0.03, "onset_of_direct_absorption_at_10_per_μm_eV": 4.27, "direct_absorption_at_589_nm_per_μm": 0, "efficiency_of_an_ideal_solar_cell_0.5_μm_thick_by_direct_absorption_percent": 0.0}, "measured": ["Measured on Bi2VO5.5 (alloy): refractive index 2.42 (visible range, exact wavelength not stated; sol-gel film annealed at 650 C, spectroscopic ellipsometry)."], "structure": {"cell": {"a": 5.659, "b": 6.787, "c": 8.321, "alpha": 76.63, "beta": 75.5, "gamma": 70.26}, "sites": [["Bi", "1a", 0, 0, 0], ["Bi", "1a", 0.0741, 0.427, 0.6459], ["Bi", "1a", 0.5796, 0.6027, 0.3316], ["Bi", "1a", 0.9051, 1.0035, 0.5284], ["V", "1a", 0.4448, 0.145, 0.2817], ["V", "1a", 0.5812, 0.8212, 0.8935], ["O", "1a", 0.2194, 0.7032, 0.5038], ["O", "1a", 0.1744, 0.0972, 0.2695], ["O", "1a", 0.3436, 0.7154, 1.0073], ["O", "1a", 0.4022, 0.2945, 0.4386], ["O", "1a", 0.4412, 0.0792, 0.8541], ["O", "1a", 0.5897, 0.2585, 0.1034], ["O", "1a", 0.7405, 0.7337, 0.7027], ["O", "1a", 0.6668, 0.9008, 0.3368], ["O", "1a", 0.8039, 0.7672, 0.0218], ["O", "1a", 0.8366, 0.4193, 0.4925], ["O", "1a", 1.0222, 0.0617, 0.7351]], "relaxed_in": "r²SCAN+rVV10", "starting_structure": "a calculated one from the Alexandria database"}, "ground_state": {"method": "r²SCAN+rVV10", "program": "dft", "energy_above_hull_meV_per_atom": 100, "magnetic_order": "none"}, "notes_on_the_results": {"notes": ["Every transition is moved up by 0.90 eV, which makes the least direct gap 4.03 eV, as in HSE06. That is also its band gap, to within 0.02 eV.", "The transition across r²SCAN+rVV10's least direct gap, at Γ, is weak: its Kane energy 2|p|²/m is 0.10 eV, as a mean over polarisations. The first transition at that point whose mean Kane energy is 1 eV or more lies 1.77 eV higher.", "Some polarisation reaches 1 per μm at 4.03 eV, and at 4.13 eV all of them do, a spread of 0.10 eV. The first polarisation lies at 16° from a and the last at 40° from b, 83° apart.", "Up to 11 eV, the mean ε₂, smoothed by 0.1 eV, has a peak of 7.3 at 7.7 eV.", "Spin–orbit coupling, which is left out, narrows the least direct gap by 0.32 eV, and may move the onsets by as much.", "The remaining notes are on the crystal's structure and ground state.", "The crystal's relaxation moved far from the starting structure.", "The crystal's strongest bonds, judged by their lengths, formed layers before its relaxation, and now form a three-dimensional network.", "By learned potentials' estimate, a mixture with Bi₃VO₇ (from OQMD, space group P-1), which is large and not calculated here, lies about 7 meV per atom below the lowest calculated mixture of competing phases. That is too little for an estimate to count, so the energy above the hull may be too low. The estimate rests on a structure that a learned potential relaxed, and DFT didn't.", "Another structure of this formula, one from the Materials Project in space group P2_1/c, lies 100 meV per atom below the crystal."]}, "run_times": {"this_property": ["HSE06 single point with band energies (17 atoms, 18 k-points, bands at 8 k-points): 20 s on 16 vCPUs (AMD EPYC).", "r²SCAN+rVV10 single point with independent-particle optics (17 atoms, 60 k-points, 145 bands, k·p interpolation between the k-points): 25 s on 16 vCPUs (AMD EPYC).", "r²SCAN+rVV10 single point with independent-particle optics (17 atoms, 60 k-points, 1 k-point for the optics, 39 empty bands): 29 s on 16 vCPUs (AMD EPYC).", "Together these used 20 vCPU-minutes."]}}